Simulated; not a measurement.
{"material": "amorphous Si₇₄P₂₆ oxide", "family": "silicate glasses and oxynitrides", "design": {"base": "Si", "second": "P", "second_percent": 26, "third": null, "third_percent": 0, "fourth": null, "fourth_percent": 0, "nitrogen": 0}, "nominal_atomic_percent": {"O": 68.05, "P": 8.31, "Si": 23.64}, "method": "The learned potential PET-MAD-S 1.6 cooled 6 melts of about 98 atoms (starting temperature 4300 to 4500 K) at 95 to 99 K/ps, with its pressure corrected to DFT's, to 45% of their starting temperature, and then to 300 K in a few ps. r²SCAN+rVV10 then relaxed each glass's atoms and volume at 0 K. Springs kept the hot anions from pairing. So fast a quench leaves more disorder than a real glass has, and the composition may really crystallise or unmix. VASP then calculated the cells in r²SCAN+rVV10 at one k-point, without spin. A cell counts as relaxed if no force is over 0.15 eV/Å. A learned potential proposes how the ions follow a strain or a field, and directions in which it slides are pinned. That can leave one cell's modulus a fifth too high. The moduli are Voigt's averages, an upper bound. Neighbours are counted within 1.32 times the cation's usual distance to its three nearest anions, and their means are over the cations. The mean bond length averages each kind of bond's median. The formation energy is from the elements' crystals and molecules, whose runs had their own cutoff and k-meshes, with no correction. The electrons' responses are plain r²SCAN's. The spectrum is of independent electrons on a finer mesh, with the empty bands raised by HSE06's shift. Tauc's line is fitted where α is 30,000 to 200,000 per cm, and no gap is given where it ends well below the cells' lowest transitions. The index is at 633 nm, from ε∞ in a finite field, with that spectrum's dispersion.", "check_against_measurements": {"summary": "Against measurements on dense films and bulk glasses of oxides and oxynitrides, this method's mean error, and its root-mean-square error in a change, were: density 1% low and 5% (45 cases); Young's modulus 18% low and 21% (29 cases); index 1% high and 3% (34 cases); dielectric constant κ 3% low and 37% (76 cases); Tauc gap 13% low and 23% (31 cases, and 1 with no value). Over amorphous materials of all sorts, they were 1% high and 2% for 50 bond lengths, and 1% high and 13% for 53 coordination numbers. No formation energy or thermal conductivity was compared.", "properties": {"density": {"bar": "met", "least_change_taken_as_resolved": "12%"}, "Young's modulus": {"bar": "missed, with an error in a change of 21% (23% among films), against a bar of 11% and 64% for predicting no change", "least_change_taken_as_resolved": "26%"}, "refractive index": {"bar": "missed, with an error in a change of 4.1% among films, against a bar of 3.5% and 19% for predicting no change", "least_change_taken_as_resolved": "7%"}, "dielectric constant κ": {"bar": "missed, with an error in a change of 37% (45% among films), against a bar of 15% and 90% for predicting no change", "least_change_taken_as_resolved": "57%"}, "Tauc gap": {"bar": "missed, with an error in a change of 23%, against a bar of 9% and 39% for predicting no change", "least_change_taken_as_resolved": "26%"}, "mean bond length": {"bar": "missed, with an error in a change of 2.7% among films, against a bar of 2% and 22% for predicting no change", "least_change_taken_as_resolved": "4%"}, "mean coordination number": {"bar": "missed, with an error in a change of 13% (15% among films), against a bar of 10% and 69% for predicting no change", "least_change_taken_as_resolved": "17%"}}}, "density_g_per_cm3": {"mean": 2.303, "standard_error": 0.048, "cells": 6}, "youngs_modulus_gpa": {"mean": 61.827, "standard_error": 3.059, "cells": 6}, "refractive_index": {"mean": 1.483, "standard_error": 0.016, "cells": 4}, "static_dielectric_constant": {"mean": 4.193, "standard_error": 0.191, "cells": 4}, "tauc_gap_ev": {"mean": 7.707, "standard_error": 0.299, "cells": 4}, "mean_coordination": {"mean": 4.032, "standard_error": 0.017, "cells": 6}, "mean_bond_length_angstrom": {"mean": 1.602, "standard_error": 0.001, "cells": 6}, "formation_energy_ev_per_atom": {"mean": -2.759, "standard_error": 0.007, "cells": 6}, "reuss_lower_bound_on_youngs_modulus_gpa": 52.434, "neighbours": {"O": {"P": {"number": 0.477, "median_distance_angstrom": 1.552}, "Si": {"number": 1.417, "median_distance_angstrom": 1.619}}, "P": {"O": {"number": 3.958, "median_distance_angstrom": 1.552}}, "Si": {"O": {"number": 4.058, "median_distance_angstrom": 1.619}}}, "spectrum": {"note": "Near and below the gap it includes the defect states that so fast a quench leaves.", "photon_energy_ev": [6.7, 7.2, 7.7, 8.2, 8.7, 9.2, 9.7, 10.2, 10.7], "epsilon_2": [0.006, 0.018, 0.048, 0.095, 0.165, 0.303, 0.561, 0.996, 1.431]}, "notes_on_the_results": {"remarks": ["HSE06's highest filled and lowest empty levels at Γ, which may be a defect's, lie 6.55, 4.88, 6.63, 6.78 eV apart in the cells. It puts the six levels on each side of the gap 1.13 eV further apart, on average, than r²SCAN does.", "Tauc's line is fitted to the cells' mean r²SCAN spectrum of independent electrons, raised by that much, where α is 30,000 to 200,000 cm⁻¹. α first reaches 10,000 cm⁻¹ at 7.65 eV and 100,000 cm⁻¹ at 9.40 eV.", "The cells' own indices are 1.462, 1.520, 1.498, 1.452, and those cells' mean density is 2.327 g/cm³."]}, "run_times": ["melt and quench on the learned potential PET-MAD-S 1.6 (100 atoms): 3,401 s on 4 vCPUs (Intel Xeon).", "r²SCAN+rVV10 relaxation in VASP, 6 runs (97 to 100 atoms): 239 to 824 s each on 16 vCPUs (AMD EPYC, Intel Xeon).", "r²SCAN response to a field in VASP, 4 runs (97 to 100 atoms): 677 to 2,007 s each on 16 vCPUs (AMD EPYC, Intel Xeon).", "r²SCAN response to a field in VASP (again, by damped steps, as the Born charges had missed their sum rule), 2 runs (97 to 100 atoms): 2,397 to 2,890 s each on 16 vCPUs (AMD EPYC).", "r²SCAN+rVV10 force constants in VASP, 4 runs (97 to 100 atoms): 410 to 667 s each on 16 vCPUs (AMD EPYC, Intel Xeon).", "r²SCAN+rVV10 elastic constants in VASP, 6 runs (97 to 100 atoms): 590 to 1,212 s each on 16 vCPUs (AMD EPYC, Intel Xeon).", "HSE06 levels in VASP, 4 runs (97 to 100 atoms): 112 to 152 s each on 16 vCPUs (AMD EPYC, Intel Xeon).", "r²SCAN optical spectrum in VASP, 4 runs (97 to 100 atoms): 386 to 870 s each on 16 vCPUs (AMD EPYC, Intel Xeon).", "melt and quench on the learned potential PET-MAD-S 1.6 (with VASP's single points, to correct its pressure), 5 runs (97 atoms): 5,869 to 6,828 s each on 4 vCPUs (AMD EPYC)."]}